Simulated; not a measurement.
{"formula": "C20H26MnN4O12S2", "space_group": "P-1", "property": "effective masses", "method": {"name": "r²SCAN+rVV10 without spin–orbit coupling or phonons, as the bare bands' conductivity masses, averaged over each edge's carriers at 300 K", "program": "The DFT code and BoltzTraP2 26.3.1", "known_error": "We have no test on magnets or on bands as narrow as its electrons' and holes', whose masses depend strongly on the functional, and whose real carriers often hop as small polarons."}, "notes": ["A carrier's mass is the harmonic mean over directions.", "The distance to the next band is the least at one k-point, among the states within 0.1 eV of the edge.", "A density-of-states mass is that of one band with both spins which would hold as many carriers.", "The moments are held in their order, which a real crystal may have lost at 300 K. Another order, even of nearly the same energy, can halve or double a heavy mass.", "Values are capped at 50 mₑ. A heavier mass is only rough, and the interpolation's noise can make it far too light.", "Coordinates of k are in the reciprocal axes of the conventional cell.", "The remaining notes are on the crystal's structure and ground state.", "Without a U, the gap in r²SCAN+rVV10 of a compound with moments on an open d shell can be several times too narrow.", "r²SCAN+rVV10 can choose the wrong magnetic order, or give one to a crystal that really has none."], "caution": "Some of these results are doubtful; see the notes after them.", "values": {"electron_mass_mₑ": 39, "electron_masses_by_direction_mₑ": {"at 2° from a": 16, "at 15° from b": "over 50", "normal to the ab plane": "over 50"}, "electron_density_of_states_mass_mₑ": 13, "effective_density_of_conduction_states_at_300_K_per_cm3": 1.2e+21, "conduction_bottom_at": "zone-boundary point k = (0, 0, 0.5)", "distance_to_the_next_conduction_band_of_its_spin_eV": 0.54, "distance_to_the_conduction_bottom_of_the_other_spin_eV": 0.0, "hole_mass_mₑ": "over 50", "hole_masses_by_direction_mₑ": {"at 3° from [01−1]": 25, "at 7° from [011]": "over 50", "normal to the bc plane": "over 50"}, "hole_density_of_states_mass_mₑ": 11, "effective_density_of_valence_states_at_300_K_per_cm3": 8.8e+20, "valence_top_at": "zone-boundary point k = (0.5, 0, −0.5)", "distance_to_the_next_valence_band_of_its_spin_eV": 0.16, "distance_to_the_valence_top_of_the_other_spin_eV": 1.96}, "structure": {"cell": {"a": 6.768, "b": 9.286, "c": 9.921, "alpha": 74.83, "beta": 89.73, "gamma": 76.76}, "sites": [["N", "2i", 0.0319, 0.8006, 0.199], ["N", "2i", 0.4138, 0.3769, 0.8531], ["H", "2i", 0.0147, 0.0572, 0.6683], ["H", "2i", 0.0389, 0.2547, 0.4584], ["H", "2i", 0.072, 0.4206, 0.2907], ["H", "2i", 0.0835, 0.6355, 0.0897], ["H", "2i", 0.1004, 0.8387, 0.819], ["H", "2i", 0.2383, 0.0178, 0.4441], ["H", "2i", 0.3086, 0.8829, 0.8403], ["H", "2i", 0.3475, 0.603, 0.8606], ["H", "2i", 0.3709, 0.963, 0.5859], ["H", "2i", 0.3776, 0.3427, 0.9595], ["H", "2i", 0.4031, 0.7015, 0.6099], ["H", "2i", 0.4538, 0.7714, 0.4133], ["H", "2i", 0.4789, 0.1533, 0.8376], ["Mn", "1a", 0, 0, 0], ["C", "2i", 0.0004, 0.8265, 0.3251], ["C", "2i", 0.0081, 0.562, 0.4374], ["C", "2i", 0.0131, 0.287, 0.5554], ["C", "2i", 0.0474, 0.5343, 0.3065], ["C", "2i", 0.0562, 0.6553, 0.1919], ["C", "2i", 0.3922, 0.5271, 0.7939], ["C", "2i", 0.4258, 0.579, 0.6547], ["C", "2i", 0.4668, 0.272, 0.7811], ["C", "2i", 0.4821, 0.4735, 0.5751], ["C", "2i", 0.5019, 0.3173, 0.641], ["O", "2i", 0.1295, 0.1538, 0.2739], ["O", "2i", 0.194, 0.8479, 0.8901], ["O", "2i", 0.2439, 0.0869, 0.0601], ["O", "2i", 0.2798, 0.9337, 0.5283], ["O", "2i", 0.3024, 0.3166, 0.109], ["O", "2i", 0.4892, 0.0644, 0.2443], ["S", "2i", 0.2912, 0.1556, 0.1725]], "relaxed_in": "r²SCAN+rVV10", "starting_structure": "a measured one from the Crystallography Open Database"}, "ground_state": {"method": "r²SCAN+rVV10", "program": "dft", "energy_above_hull_meV_per_atom": 169, "magnetic_order": "ferromagnetic", "kind_of_order_is_decided_in_this_method": false}, "notes_on_the_results": {"notes": ["Electrons, whose edge lies at the zone-boundary point k = (0, 0, 0.5): 15.9 mₑ at 2° from a, 110 at 15° from b and 210 normal to the ab plane, with a harmonic mean of 38.9. Their density-of-states mass, that of one band with both spins which would hold as many carriers as all their valleys do, is 12.9 mₑ. At the edge's own wavevector, the next band of its spin lies 0.71 eV higher. Among the states within 0.1 eV of the edge, that vertical distance falls to about 0.54 eV. The other spin's edge lies at about the same level.", "The valence band comes within 0.02 eV of its top at the zone-boundary point k = (0, 0, 0.5) too.", "Holes, whose edge lies at the zone-boundary point k = (0.5, 0, −0.5): 24.6 mₑ at 3° from [01−1], 250 at 7° from [011] and 4600 normal to the bc plane, with a harmonic mean of 67. Their band comes within 0.02 eV of that edge at the zone-boundary point k = (0, 0, 0.5), where the gap counts as direct. Their density-of-states mass, that of one band with both spins which would hold as many carriers as all their valleys do, is 10.7 mₑ. At the edge's own wavevector, the next band of its spin lies 0.19 eV lower. Among the states within 0.1 eV of the edge, that vertical distance falls to about 0.16 eV. The other spin's edge lies about 1.96 eV lower.", "The gap of these bands, 0.78 eV, is well under HSE06's, 2.39, so their edges may be other states than the real ones, or have other shapes.", "The remaining notes are on the crystal's structure and ground state.", "The magnetic order is undecided, since the lowest states are too close to rank with confidence."]}, "run_times": {"this_property": ["r²SCAN+rVV10 single point with band energies, 4 runs (65 atoms, 72 k-points, spin-polarised): from 57 s (bands at 50 k-points) to 2.3 min (bands at 320 k-points) on 16 vCPUs (AMD EPYC), summing to 6.9 min.", "BoltzTraP2, band interpolation and Boltzmann transport (65 atoms, 4 bands, 50 irreducible k-points): 3 s on 4 vCPUs (AMD EPYC).", "Together these used 1.9 vCPU-hours."]}}